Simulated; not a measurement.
{"formula": "RbSc(SeO4)2", "space_group": "P-3", "property": "orbital make-up of the electronic states", "method": {"name": "r²SCAN, with Löwdin's projections of the states", "program": "our DFT code", "known_error": "In our tests on 61 crystals, our DFT code and VASP agreed within 0.05 eV on a centre and 1 point on a share nine times in ten, but another choice of orbitals often changes a share by 10 to 60% of itself, and typically moves a centre by 0.1 eV, or by 0.3 for an early metal's d and 0.7 for a metal's p."}, "notes": ["Our DFT code projects the states on free atoms' orbitals, made orthogonal by Löwdin's method, and our own script averages over energy, so counts and shares are approximate.", "A shell's centre is the mean energy of the middle 80% of its filled states, over all its element's atoms, and its marks are the means around their 10% and 90% points. Its count includes its share of the bonds, so a formally empty shell has one too.", "What a shell has below the lowest energy that is counted, as in the 2s bands of N, O and F, is left out, so its count can be short.", "Energies are from the valence-band top, and states are counted down to −12 eV, or −17 for Rb 4p. A shell may have gaps between its marks, so its centre is a mean and needn't be a level. Weight in a distant band can pull a mark far out, and the centre too.", "The shares of the highest filled and the lowest empty state are means over any states that are degenerate with them. Those within 0.3 eV can differ, since a flatter band nearby can outweigh that state.", "The rest of the states lies in shells that aren't named, such as most elements' outer s, or in no orbital, as between the atoms. Most metals' empty p shells aren't projected on, so their neighbours' counts and shares take in part of that weight.", "The d shell of Sc is wide enough to take in part of the neighbours' states, so its weight in the filled states can be too high.", "These states are calculated without spin–orbit coupling, which would split Rb 4p and Se 4p.", "The remaining notes are on the crystal's structure and ground state.", "The gap in r²SCAN is typically 20 to 30% too narrow, by our tests."], "values": {"filled_shells": {"Rb 4p": {"electrons_per_atom": 6.0, "centre_eV": -7.65, "lower_mark_eV": -7.7, "upper_mark_eV": -7.6}, "Sc 3d": {"electrons_per_atom": 1.1, "centre_eV": -3.0, "lower_mark_eV": -7.0, "upper_mark_eV": -0.8}, "Se 4p": {"electrons_per_atom": 1.4, "centre_eV": -5.11, "lower_mark_eV": -5.7, "upper_mark_eV": -3.2}, "O 2p": {"electrons_per_atom": 4.9, "centre_eV": -1.92, "lower_mark_eV": -5.7, "upper_mark_eV": -0.2}}, "shares_within_0.3_eV_of_the_valence_band_top_percent": {"O 2p": 98, "Sc 3d": 1, "the rest": 1}, "shares_within_0.3_eV_of_the_conduction_band_bottom_percent": {"Sc 3d": 49, "O 2p": 22, "Se 4p": 1, "the rest": 28}, "shares_of_the_highest_filled_state_percent": {"O 2p": 97, "Sc 3d": 1, "the rest": 2}, "shares_of_the_lowest_empty_state_percent": {"Sc 3d": 50, "O 2p": 22, "the rest": 28}}, "structure": {"cell": {"a": 5.2, "c": 8.451}, "sites": [["Rb", "1a", 0, 0, 0], ["Sc", "1b", 0, 0, 0.5], ["Se", "2d", "1/3", "2/3", 0.2847], ["O", "2d", "1/3", "2/3", 0.0936], ["O", "6g", 0.0615, 0.3469, 0.351]], "relaxed_in": "r²SCAN", "starting_structure": "a calculated one from the Alexandria database"}, "ground_state": {"method": "r²SCAN", "program": "our DFT code", "energy_above_hull_meV_per_atom": 0, "magnetic_order": "none"}, "notes_on_the_results": {"notes": ["The highest energy at which Rb 4p holds most of the states is −7.55 eV, and the next band begins 1.70 eV above that."]}, "run_times": {"this_property": ["Our DFT code, r²SCAN single point with density of states (12 atoms, 108 k-points, 1,008-point k-mesh for the density of states): 15 s on 16 vCPUs (Intel Xeon)."]}}